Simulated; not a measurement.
{"formula": "Ca3RuGa3", "space_group": "C2/m", "property": "electric field gradients and quadrupole couplings", "method": {"name": "r²SCAN", "program": "dft", "known_error": "In our tests on 74 crystals, 83 quadrupole couplings of various elements lay typically 10% from the measured ones, and within 25% four times in five, though small ones can be far off."}, "notes": ["The gradients are for atoms at rest. Vzz is the tensor's principal value of largest size. A coupling is the size of eQVzz/h, for the isotope's tabulated quadrupole moment Q (Stone, IAEA, INDC(NDS)-0833, 2021). A site's number counts its element's sites in the structure's order."], "caution": "Some of these results are doubtful; see the notes after them.", "structure": {"cell": {"a": 10.778, "b": 4.439, "c": 14.764, "beta": 111.27}, "sites": [["Ca", "4i", 0.026, 0, 0.3873], ["Ca", "4i", 0.1025, 0, 0.9241], ["Ca", "4i", 0.2565, 0, 0.2319], ["Ru", "4i", 0.2628, 0, 0.5904], ["Ga", "4i", 0.3455, 0, 0.4524], ["Ga", "4i", 0.3964, 0, 0.9221], ["Ga", "4i", 0.4289, 0, 0.7559]], "relaxed_in": "r²SCAN", "starting_structure": "a calculated one from the Alexandria database"}, "values": {"sites": {"Ca1": {"Vzz_1e21_V_per_m2": -1.78, "asymmetry": 0.57, "isotope": "43Ca", "quadrupole_coupling_size_MHz": 1.76, "highest_NQR_line_MHz": 0.364}, "Ca2": {"Vzz_1e21_V_per_m2": -0.89, "asymmetry": 0.18, "isotope": "43Ca", "quadrupole_coupling_size_MHz": 0.881, "highest_NQR_line_MHz": 0.188}, "Ca3": {"Vzz_1e21_V_per_m2": 1.95, "asymmetry": 0.52, "isotope": "43Ca", "quadrupole_coupling_size_MHz": 1.92, "highest_NQR_line_MHz": 0.4}, "Ru": {"Vzz_1e21_V_per_m2": -2.59, "asymmetry": 0.14, "isotope": "101Ru", "quadrupole_coupling_size_MHz": 28.8, "highest_NQR_line_MHz": 8.62}, "Ga1": {"Vzz_1e21_V_per_m2": 6.86, "asymmetry": 0.94, "Vzz_axis": "at 64° to its shortest bond (to Ru)", "isotope": "69Ga", "quadrupole_coupling_size_MHz": 28.4, "highest_NQR_line_MHz": 16.1}, "Ga2": {"Vzz_1e21_V_per_m2": 2.34, "asymmetry": 0.85, "Vzz_axis": "at 70° to its shortest bond (to Ga)", "isotope": "69Ga", "quadrupole_coupling_size_MHz": 9.68, "highest_NQR_line_MHz": 5.39}, "Ga3": {"Vzz_1e21_V_per_m2": -7.9, "asymmetry": 0.32, "Vzz_axis": "towards a neighbouring Ru", "isotope": "69Ga", "quadrupole_coupling_size_MHz": 32.6, "highest_NQR_line_MHz": 16.6}}}, "ground_state": {"method": "r²SCAN", "program": "dft", "energy_above_hull_meV_per_atom": 21, "magnetic_order": "none"}, "notes_on_the_results": {"notes": ["By Löwdin's projections, Ga1's p orbital along the axis of Vzz holds 0.71 electrons, and the two across it 0.78 each on average; Ga2's p orbital along the axis of Vzz holds 0.88 electrons, and the two across it 0.87 each on average; Ga3's p orbital along the axis of Vzz holds 0.84 electrons, and the two across it 0.84 each on average. These counts move charge from anions to cations, so they compare only between sites with like neighbours, and to about 0.03 electron. In our tests an imbalance of under 0.2 electron followed the gradient poorly.", "At Ca1, Ca2, Ca3 and Ru, a coarser mesh of k-points may change the gradient by up to a quarter, or by 0.04 × 10²¹ V/m² where it is small.", "Where the asymmetry is near 1, Vzz's sign and axis say little."]}, "run_times": {"this_property": ["r²SCAN single point with electric field gradients, 2 runs (14 atoms): 17 s (288 k-points) and 39 s (720 k-points) on 16 vCPUs (AMD EPYC).", "r²SCAN single point (14 atoms, 288 k-points): 28 s on 16 vCPUs (Intel Xeon).", "Together these used 22 vCPU-minutes."]}}